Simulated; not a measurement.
{"formula": "CaMgMnO4F", "space_group": "C2/c", "property": "band gap and magnetic moments under pressure", "method": {"name": "r²SCAN+U (U = 1.7 eV on Mn), from cells of slightly less and more volume with the shape and atoms relaxed, at 0 K", "program": "dft", "known_error": "In our tests of r²SCAN on nine mostly stiff crystals without moments, the gap's dE/d ln V was on average 1.0 eV from the measured one and its dE/dP 7 meV per GPa, though a soft crystal's error per GPa can be many times that, and those tests say nothing of a magnet's slopes."}, "notes": ["The remaining notes are on the crystal's structure and ground state.", "In our tests on oxides, the gap in r²SCAN with a U missed measured ones by 0.5 eV on average, and was about as often too wide as too narrow.", "r²SCAN+U can choose the wrong magnetic order, or give one to a crystal that really has none."], "caution": "Some of these results are doubtful; see the notes after them.", "structure": {"cell": {"a": 6.714, "b": 8.922, "c": 7.041, "beta": 113.38}, "sites": [["Ca", "4e", 0, 0.3329, 0.25], ["Mg", "4a", 0, 0, 0], ["Mn", "4e", 0, 0.6792, 0.25], ["O", "8f", 0.1142, 0.2156, 0.6189], ["O", "8f", 0.1774, 0.439, 0.9209], ["F", "4e", 0, 0.0807, 0.25]], "relaxed_in": "r²SCAN+U (U = 1.7 eV on Mn)", "starting_structure": "a calculated one from the Open Quantum Materials Database"}, "values": {"gap_slope_with_pressure_meV_per_GPa": 10.9, "gap_slope_with_log_volume_eV": -0.97, "least_direct_gap_slope_with_log_volume_eV": -1.14, "log_moment_slope_with_log_volume": 0.12, "hydrostatic_bulk_modulus_GPa": 89.1}, "ground_state": {"method": "r²SCAN+U", "program": "dft", "energy_above_hull_meV_per_atom": 91, "band_gap_eV": 2.07, "magnetic_order": "antiferromagnetic"}, "notes_on_the_results": {"notes": ["With 2% less and more volume (steps of 0.02 in ln V), and the shape and atoms relaxed, in the same magnetic order, the pressure changes by +1.86 and −1.70 GPa, which is a bulk modulus of 89.1 GPa. Each 1% of volume changes a by 0.38%, b by 0.18% and c by 0.47%, and the angles too.", "The r²SCAN+U gap changes by +19 meV when squeezed and by −20 meV when stretched, so dE/d ln V is −0.97 eV and dE/dP is 10.9 meV per GPa.", "The least direct gap changes by +23 meV when squeezed and by −23 meV when stretched, so its dE/d ln V is −1.14 eV and its dE/dP is 12.8 meV per GPa.", "The integral of the spin density's size, which is 0.29 μB per atom, changes by −0.24% when squeezed and by +0.24% when stretched, so d ln m/d ln V is 0.12.", "Its elastic constants didn't settle whether the structure is mechanically stable, and these results are for it with its symmetry kept.", "A slope of under 1 eV in the volume is within the method's error, so even its sign is unsure."]}, "run_times": {"this_property": ["r²SCAN+U relaxation in a fixed cell, 7 runs (16 atoms, 245 k-points, spin-polarised): from 28 s (3 steps) to 72 s (5 steps) on 16 vCPUs (AMD EPYC), summing to 6.2 min.", "r²SCAN+U single point with band energies, 3 runs (16 atoms, 245 k-points, spin-polarised): from 18 s (bands at 57 k-points) to 44 s (bands at 61 k-points) on 16 vCPUs (AMD EPYC), summing to 91 s.", "Together these used 2.1 vCPU-hours."]}}